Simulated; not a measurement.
{"formula": "Nb3S4", "space_group": "P6_3/m", "property": "surface energy and work function", "of": {"face": "(2 1 -3 0)", "terminations": ["S, with Nb at 0.80 Å, S at 1.12 Å, half a plane of S at 1.70 Å, S at 2.17 Å, Nb at 2.49 Å and Nb at 2.96 Å beneath it as cut", "Nb, with half a plane of S at 0.98 Å, 2 S at 1.19 Å, Nb at 2.21 Å, Nb at 2.43 Å, S at 2.62 Å and Nb at 2.94 Å beneath it as cut"]}, "method": {"name": "r²SCAN on a slab", "program": "dft", "known_error": "In our r²SCAN tests, work functions were 0.2 eV too low on average and up to 0.7 (37 faces of 16 crystals), and five elements' mean surface energies within 21% of measurement; compounds' are untested."}, "notes": ["The surface stress is rough: in our test on one face of a metal, it went from 0.8 to 1.9 N/m with the mesh and the thickness.", "The cut isn't flat, but goes round some atoms.", "The cut breaks 13.9 Nb–S (2.60 to 2.64 Å) bonds per nm², for the two new faces together.", "The slab's two sides differ, so its energy and stress are their means, and any pair of numbers is in the order of the terminations.", "The slab is bare and stoichiometric. A learned potential (PET-OMat) chose its cut and starting positions, from which r²SCAN relaxed it, with its middle held. A reconstruction may have been missed, and no other thickness was tried."], "values": {"mean_surface_energy_J_per_m2": 0.93, "work_function_eV": [5.07, 3.68], "mean_tensile_surface_stress_averaged_over_directions_N_per_m": 0.6, "outer_atoms_move_out_from_slab_middle_A": [{"S": -0.01}, {"Nb": -0.14}]}, "structure": {"cell": {"a": 9.648, "c": 3.385}, "sites": [["Nb", "6h", 0.4852, 0.1117, 0.25], ["S", "2c", "1/3", "2/3", 0.25], ["S", "6h", 0.3461, 0.2882, 0.25]], "relaxed_in": "r²SCAN", "starting_structure": "a calculated one from the Materials Project", "slab": {"atoms": 56, "thickness_A": 12.6, "surface_cell": {"a": 3.39, "b": 25.53, "gamma": 90.0}}}, "ground_state": {"method": "r²SCAN", "program": "dft", "energy_above_hull_meV_per_atom": 0, "magnetic_order": "none"}, "run_times": {"this_property": ["The learned potential PET-OMat, first guess at the structure, which DFT may not use (14 atoms): 8 s on 4 vCPUs (AMD EPYC).", "The learned potential PET-OMat, screening and relaxations of candidate slabs, 3 runs (at most 112 atoms): from 2.5 min (1 face) to 7.2 min (11 faces) on 16 vCPUs (AMD EPYC), summing to 14 min.", "r²SCAN relaxation in a fixed cell (28 atoms, 44 k-points, cell with vacuum, 7 steps): 19 s on one H100 GPU.", "r²SCAN relaxation in a fixed cell, 3 runs (cell with vacuum): from 3.9 min (42 atoms, 33 k-points, 6 steps) to 12 min (56 atoms, 22 k-points, 6 steps) on 16 vCPUs (AMD EPYC), summing to 20 min.", "r²SCAN single point, 2 runs: 57 s (14 atoms, 768 k-points) and 4.5 min (28 atoms, 96 k-points, cell with vacuum) on 4 vCPUs (Intel Xeon 6975P-C).", "r²SCAN single point, 5 runs: from 8 s (14 atoms, 1,008 k-points) to 5.4 min (56 atoms, 48 k-points, cell with vacuum) on 16 vCPUs, summing to 12 min.", "Together these used 13 vCPU-hours and 19 s of an H100.", "These runs were for 4 cuts of its faces together."]}}